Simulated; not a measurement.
{"formula": "CuInSeS", "space_group": "Cc", "property": "Bader charges", "method": {"name": "r²SCAN, with Bader's analysis of the density", "program": "our DFT code", "known_error": "In our tests on over 100 crystals, our DFT code's and VASP's mean charges of an element differed by 0.01 e in the median, and by about 0.3 e at most, in perchlorates, where our DFT code's match a calculation with all the electrons."}, "notes": ["A Bader charge is not an oxidation state: in a salt it's usually smaller, and in an alloy it also counts how the atoms share the space.", "Our own script averages the atoms' charges, and gives any maximum of the density on a bond between two like atoms of a non-metal or metalloid to those atoms.", "The remaining notes are on the crystal's structure and ground state.", "r²SCAN puts Cu's and Ag's filled d levels too high, so such a compound's gap is typically 0.6 to 1.1 eV too narrow, and can close."], "values": {"mean_charges_e": {"Cu": 0.48, "In": 1.2, "Se": -0.77, "S": -0.91}, "mean_basin_volumes_Å3": {"Cu": 14.9, "In": 20.0, "Se": 30.2, "S": 26.2}}, "structure": {"cell": {"a": 8.006, "b": 8.007, "c": 6.958, "beta": 125.06}, "sites": [["Cu", "4a", 0, 0.1088, 0], ["In", "4a", 0.0193, 0.3709, 0.4992], ["Se", "4a", 0.3713, 0.1419, 0.2489], ["S", "4a", 0.401, 0.3873, 0.7497]], "relaxed_in": "r²SCAN", "starting_structure": "a calculated one from the Open Quantum Materials Database"}, "ground_state": {"method": "r²SCAN", "program": "our DFT code", "energy_above_hull_meV_per_atom": 2, "magnetic_order": "none"}, "run_times": {"this_property": ["Our DFT code, r²SCAN single point with Bader charges (8 atoms, 200 k-points): 33 s on 4 vCPUs (AMD EPYC)."]}}